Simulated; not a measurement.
{"formula": "SmCuPb", "space_group": "P6_3/mmc", "property": "orbital make-up of the electronic states", "method": {"name": "r²SCAN, with Löwdin's projections of the states", "program": "our DFT code", "known_error": "In our tests on 61 crystals, our DFT code and VASP agreed within 0.05 eV on a centre and 1 point on a share nine times in ten, but another choice of orbitals often changes a share by 10 to 60% of itself, and typically moves a centre by 0.1 eV, or by 0.3 for an early metal's d and 0.7 for a metal's p."}, "notes": ["Our DFT code projects the states on free atoms' orbitals, made orthogonal by Löwdin's method, and our own script averages over energy, so counts and shares are approximate.", "A shell's centre is the mean energy of the middle 80% of its filled states, over all its element's atoms, and its marks are the means around their 10% and 90% points. Its count includes its share of the bonds, so a formally empty shell has one too.", "Energies are from the Fermi level, and states are counted down to −12 eV, or −17 for Sm 5d, Pb 6s and Pb 6p. A shell may have gaps between its marks, so its centre is a mean and needn't be a level. Weight in a distant band can pull a mark far out, and the centre too.", "Densities of states are of both spins, and are converged to about 5%, except beside narrow peaks and in dips. Those at the Fermi level are averaged over about 0.1 eV, so beside a steep edge they take in its tail.", "The rest of the states lies in shells that aren't named, such as most elements' outer s, or in no orbital, as between the atoms. Most metals' empty p shells aren't projected on, so their neighbours' counts and shares take in part of that weight.", "The d shell of Sm is wide enough to take in part of the neighbours' states, so its weight in the filled states and at the Fermi level can be too high.", "These states are calculated without spin–orbit coupling, which would split Pb 6p.", "The remaining notes are on the crystal's structure and ground state.", "A real form can lie above another if it is made at high pressure or temperature. DFT can also misrank two forms, as r²SCAN puts rutile above anatase, and hcp Co above bcc.", "Sm is calculated as trivalent, with its 4f electrons held in the core, so their moment and levels are left out. Its PAW file is pslibrary's, regenerated with an added f projector that was set by agreement with VASP.", "The ground state's values with spin–orbit coupling are our DFT code's without it, plus the changes that VASP finds in r²SCAN, since our DFT code can't add it with our PAW files that hold 4f electrons in the core."], "values": {"filled_shells": {"Sm 5d": {"electrons_per_atom": 2.1, "centre_eV": -2.2, "lower_mark_eV": -6.8, "upper_mark_eV": -0.5}, "Cu 3d": {"electrons_per_atom": 9.7, "centre_eV": -3.07, "lower_mark_eV": -3.6, "upper_mark_eV": -2.4}, "Pb 6s": {"electrons_per_atom": 1.5, "centre_eV": -9.28, "lower_mark_eV": -9.8, "upper_mark_eV": -6.4}, "Pb 6p": {"electrons_per_atom": 3.3, "centre_eV": -2.38, "lower_mark_eV": -4.5, "upper_mark_eV": -0.7}}, "states_at_the_fermi_level_per_eV_per_atom": 0.27, "mean_states_per_eV_per_atom_in_ranges_from_the_fermi_level": {"−1.5 to 0 eV": 0.57, "−0.3 to 0 eV": 0.22, "0 to 0.3 eV": 0.35, "0 to 1.5 eV": 0.45}, "shares_at_the_fermi_level_percent": {"Sm 5d": 68, "Pb 6p": 15, "Cu 3d": 9, "Pb 6s": 1, "the rest": 7}, "states_at_the_fermi_level_per_eV_per_atom_of_its_element": {"Sm 5d": 0.54, "Cu 3d": 0.071, "Pb 6s": 0.006, "Pb 6p": 0.12}}, "structure": {"cell": {"a": 4.581, "c": 7.78}, "sites": [["Sm", "2a", 0, 0, 0], ["Cu", "2c", "1/3", "2/3", 0.25], ["Pb", "2d", "1/3", "2/3", 0.75]], "relaxed_in": "r²SCAN", "starting_structure": "a calculated one from the Materials Project"}, "ground_state": {"method": "r²SCAN", "program": "our DFT code", "energy_above_hull_meV_per_atom": 70, "magnetic_order_without_4f_moments": "none"}, "notes_on_the_results": {"notes": ["Within 1.5 eV of the Fermi level the density of states, per eV and atom and averaged over about 0.1 eV, is highest (0.88) at −0.70 eV. Within 1.5 eV of the Fermi level it is lowest (0.21) at −0.20 eV.", "The remaining notes are on the crystal's structure and ground state.", "The crystal lies 70 meV per atom above another structure of this formula, one from OQMD in space group F-43m."]}, "run_times": {"this_property": ["Our DFT code, r²SCAN single point with density of states (6 atoms, 405 k-points, 2,601-point k-mesh for the density of states): 33 s on 4 vCPUs (AMD EPYC)."]}}